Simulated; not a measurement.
{"formula": "Ca2Ni3ZnP4", "space_group": "P-4m2", "property": "band gap", "method": {"name": "HSE06, without phonons or spin–orbit coupling", "program": "dft", "known_error": "In our tests HSE06 closed several narrow gaps, of up to 0.3 eV, and an optical one of 0.75 eV. A zero can also be false where the real crystal has a lower symmetry."}, "structure": {"cell": {"a": 3.978, "c": 9.456}, "sites": [["Ca", "2g", 0, 0.5, 0.2604], ["Ni", "1a", 0, 0, 0], ["Ni", "2g", 0, 0.5, 0.6137], ["Zn", "1b", 0.5, 0.5, 0], ["P", "1c", 0.5, 0.5, 0.5], ["P", "1d", 0, 0, 0.5], ["P", "2g", 0, 0.5, 0.8557]], "relaxed_in": "r²SCAN", "starting_structure": "a calculated one from the Alexandria database"}, "values": {"band_gap_eV": 0.0}, "ground_state": {"method": "r²SCAN", "program": "dft", "energy_above_hull_meV_per_atom": 84, "band_gap_eV": 0.0, "magnetic_order": "none"}, "run_times": {"this_property": ["HSE06 single point with band energies (10 atoms, 147 k-points, bands at 9 k-points): 62 s on 16 vCPUs (Intel Xeon)."]}}